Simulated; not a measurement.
{"formula": "Na2MgAlF7", "space_group": "Imma", "property": "barrier to an ion's migration", "of": {"ion": "F", "charge": -1, "mechanism": "vacancy", "path": "the easiest"}, "method": {"name": "HSE06 in a supercell, on paths from nudged elastic bands in the learned potential PET-MAD", "program": "The DFT code, with UPET 0.3.1 and ASE 3.30 for the paths", "known_error": "In our tests on 21 barriers of charged defects in insulators, nearly all of them vacancies, HSE06 missed the measured one by 0.16 eV on average and was too low in 17, where r²SCAN missed by 0.13 eV."}, "notes": ["The barrier is the least energy, above the lowest form of one isolated vacancy, at which the hops that were found join into an endless path. The energy to make the vacancy, its binding to other defects, and zero-point motion are left out.", "The potential's own figures and the hops' lengths come from structures that the learned potential PET-MAD relaxed and DFT didn't. The potential was trained on r²SCAN, and has no notion of charge.", "HSE06 samples the supercell's whole zone with one special k-point.", "DFT starts each form from the potential's structure, and can relax it into another, so two forms with one energy in DFT may have become the same.", "An element's sites are numbered in the order in which the structure lists them.", "The search follows a limited number of forms and hops, and can miss a lower path.", "Fixed settings of the search for hops, unless a run says otherwise: BFGS relaxes the defect's forms to 0.015 eV/Å or for 150 steps, whichever comes first. Each hop is first relaxed halfway along, in up to 5 of the roomiest ways past the atoms in between. Only hops that may bear on a barrier, and a few more, get a band, by one of those ways. Another way gets one only if its middle lies below that band's top, so a lower way can be missed. A band starts with 5 to 9 images between its ends, and has springs of 1 eV/Å² and the improved tangent. FIRE moves it to 0.3 eV/Å or for 25 steps, and then, with its top image climbing and looser limits for the others, to 0.04 eV/Å or for 80 steps. A band that passes a resting place is split there. A top image that hasn't settled is then moved on its own, by BFGS. A hop is given up if its ends relax to other places, if over 0.12 eV/Å is left on its top image, or if an atom jumps over 2.2 Å between images. In a larger cell BFGS relaxes each form and saddle to 0.01 eV/Å or for 110 steps, with a saddle kept from moving along its unstable mode, or along its band if none is found. It counts as lost there if its fastest atom's distance to one of its 4 nearest neighbours changes by over 0.3 Å. Any band still running 120 minutes into the search is stopped, and so is any relaxation at 180 minutes.", "Fixed settings of the denser bands in PET-MAD: up to 12 hops that still have no saddle, and may decide the easiest path or the barrier that was asked for, get such bands from two starts, and keep the lower. Those have 7 to 35 images between their ends, whatever number the run has set, and springs of 5 eV/Å². FIRE moves them whole for up to 250 steps, and only then do their top images climb, by BFGS. They are given up 220 minutes into the search, and in this potential the search's other two limits on time are 180 minutes longer than usual.", "Fixed settings of DFT's correction of a hop: it takes up to 10 quasi-Newton steps, which start from the potential's force constants and move no atom over 0.2 Å. They end once the next is predicted to change the energy by under 0.02 eV, or 0.06 after the last that is allowed, and that change is added. A saddle whose first forces reach 0.15 eV/Å (rms) is also tested by a step off it, if any step is left. HSE06 takes its own such steps after the semilocal functional's, from that one's geometry and force constants wherever it has settled the cell.", "The remaining notes are on the crystal's structure and ground state.", "The gap of a halide in r²SCAN is typically 25 to 35% too narrow, by our tests."], "caution": "Some of these results are doubtful; see the notes after them.", "structure": {"cell": {"a": 7.027, "b": 9.977, "c": 7.299}, "sites": [["Na", "4a", 0, 0, 0], ["Na", "4c", 0.25, 0.25, 0.25], ["Mg", "4d", 0.25, 0.25, 0.75], ["Al", "4b", 0, 0, 0.5], ["F", "4e", 0, 0.25, 0.8638], ["F", "8h", 0, 0.0867, 0.2784], ["F", "16j", 0.186, 0.1125, 0.569]], "relaxed_in": "r²SCAN", "starting_structure": "a measured one from the Crystallography Open Database"}, "values": {"barrier_eV": 0.4, "path_crosses_the_crystal": "along b", "hops_calculated_in_DFT": [{"between": "the split form on F3/F3 and F3", "length_Å": 1.37, "saddle_above_the_lowest_form_eV": 0.31}, {"between": "F1 and the split form on F3/F3", "atoms_move_by_Å": [2.87, 1.37], "saddle_above_the_lowest_form_eV": 0.36}, {"between": "F1 and F3", "length_Å": 2.87, "saddle_above_the_lowest_form_eV": 0.36}, {"between": "F2 and F3", "length_Å": 2.63, "saddle_above_the_lowest_form_eV": 0.37}, {"between": "F2 and F3", "length_Å": 2.51, "saddle_above_the_lowest_form_eV": 0.4}, {"between": "the split form on F3/F3 and F2", "atoms_move_by_Å": [2.51, 1.37], "saddle_above_the_lowest_form_eV": 0.4}, {"between": "F1 and the split form on F3/F3", "atoms_move_by_Å": [2.64, 1.37], "saddle_above_the_lowest_form_eV": 0.45}], "energy_above_the_lowest_form_eV": {"F1": 0.0, "the split form on F3/F3": 0.2, "F2": 0.21, "F3": 0.31}, "neighbours_of_the_moving_ion": {"at_the_limiting_saddle": "1 Al at 1.74 Å and 1 Na at 2.26 Å", "nearest_other_atom_there": "F at 2.46 Å", "nearest_Al_there_had_they_not_moved": "1.58 Å", "nearest_Al_when_it_is_on_its_lattice_site": "1 at 1.79 Å"}, "by_the_learned_potential_alone": {"barrier_without_size_correction_eV": 0.47, "energies_along_the_limiting_hop_without_size_correction_eV": [0.24, 0.3, 0.34, 0.45, 0.46, 0.42, 0.38], "limiting_hop_bows_by_Å": 0.3}}, "ground_state": {"method": "r²SCAN", "program": "dft", "energy_above_hull_meV_per_atom": 0, "magnetic_order": "none"}, "notes_on_the_results": {"notes": ["The supercell has 88 atoms and repeats every 10.1 Å, with the crystal's lattice held. The vacancy is made by removing F⁻, against a uniform background charge, so no polaron goes with it. The lattice is r²SCAN's, and HSE06's own could give another barrier. The potential has no notion of charge, so its own energies may be those of another charge.", "As the potential relaxes it in this supercell, without DFT, the vacancy is lowest at F1. It is 0.24 eV higher at F2; 0.26 eV higher when split, with one F between two empty sites, F3 and F3, that lie 2.61 Å apart (that F has 1 Al at 1.75 Å and 2 Mg at 2.23 to 2.27 Å); and 0.39 eV higher at F3.", "For the vacancy, DFT's energy is that of a structure which the potential relaxed and DFT didn't, since DFT's forces on it were already small.", "The barrier isn't corrected for the strain between the defect and its periodic copies, which is often worth 0.1 eV. The potential's correction, from a cell of 176 atoms (12.4 Å), wasn't applied, since its energies shift there against each other by up to 0.13 eV, which for an anion's vacancy may come from a change of its charge in the potential, and not from strain.", "For comparison, r²SCAN by the DFT code puts the limiting saddle 0.40 eV above the same form of the vacancy, in the same supercell, where HSE06 has 0.40. r²SCAN's forces were already small for the vacancy, which it left as the potential had relaxed it.", "On the vacancy as the potential had relaxed it, HSE06 found forces of 0.06 eV/Å (rms), for which the change from relaxing, under 0.02 eV, was only estimated. On the saddle as r²SCAN had relaxed it, HSE06 found forces of 0.05 eV/Å (rms), for which the change from relaxing, under 0.02 eV, was only estimated.", "Of 32 candidate hops, the potential has a finished band for 7. Those with no finished band include one from the split form on F3/F3 to F2, in which 2 atoms move, by 2.63 and 1.37 Å, whose roughly relaxed middle lies at 0.49 eV.", "HSE06's barrier was sought only for the easiest path. In the semilocal functional, the easiest path takes 0.40 eV, and joining hops into one network in all three directions takes 0.47 eV, by a calculation that rests partly on structures which only the potential relaxed.", "In the supercell the potential has 0.46 eV for the saddle that limits its own easiest path, and on the same structures, with no atom moved, a second potential, PET-OMat, has 0.44 eV."]}, "run_times": {"this_property": ["HSE06 single point, 17 runs: from 6 s (22 atoms, 16 k-points) to 99 s (87 atoms, 1 k-point, charged cell) on 16 vCPUs, summing to 10 min.", "r²SCAN single point, 17 runs: from 4 s (22 atoms, 16 k-points) to 18 s (87 atoms, 1 k-point, charged cell) on 4 vCPUs (AMD EPYC), summing to 3.9 min.", "The learned potential PET-MAD, relaxations and nudged elastic bands for a vacancy's hops, then single points of the smaller cell in PET-OMat (87 atoms, at least 7 paths, minima and saddles relaxed again with 175 atoms): 21 min on 16 vCPUs (AMD EPYC).", "The learned potential PET-MAD, finite-difference Hessian to precondition DFT's steps, 11 runs (87 atoms): 87 s to 2.4 min each on 4 vCPUs, summing to 23 min.", "Together these used 10 vCPU-hours."]}}